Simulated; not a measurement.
{"formula": "Y2ScPt7P3", "space_group": "I-4m2", "property": "electric field gradients and quadrupole couplings", "method": {"name": "r²SCAN", "program": "dft", "known_error": "In our tests on 74 crystals, 83 quadrupole couplings of various elements lay typically 10% from the measured ones, and within 25% four times in five, though small ones can be far off."}, "notes": ["The gradients are for atoms at rest. Vzz is the tensor's principal value of largest size. A coupling is the size of eQVzz/h, for the isotope's tabulated quadrupole moment Q (Stone, IAEA, INDC(NDS)-0833, 2021). A site's number counts its element's sites in the structure's order.", "Spin–orbit coupling is left out, which can move the gradients at and beside Pt. In our tests it moved some heavy elements' by next to nothing, and Bi's in Bi₂Se₃ by over half."], "caution": "Some of these results are doubtful; see the notes after them.", "structure": {"cell": {"a": 4.063, "c": 26.842}, "sites": [["Y", "4e", 0, 0, 0.167], ["Sc", "2a", 0, 0, 0], ["Pt", "2b", 0, 0, 0.5], ["Pt", "4e", 0, 0, 0.291], ["Pt", "4f", 0, 0.5, 0.0747], ["Pt", "4f", 0, 0.5, 0.5753], ["P", "2c", 0, 0.5, 0.25], ["P", "4e", 0, 0, 0.3775]], "relaxed_in": "r²SCAN", "starting_structure": "a calculated one, made by putting other elements into a structure from the Materials Project or the Crystallography Open Database and relaxing it with the learned potential PET-OMat"}, "values": {"sites": {"Y": {"Vzz_1e21_V_per_m2": 1.07, "asymmetry": 0.82}, "Sc": {"Vzz_1e21_V_per_m2": 0.04}, "Pt1": {"Vzz_1e21_V_per_m2": null}, "Pt2": {"Vzz_1e21_V_per_m2": null}, "Pt3": {"Vzz_1e21_V_per_m2": null}, "Pt4": {"Vzz_1e21_V_per_m2": null}, "P1": {"Vzz_1e21_V_per_m2": 1.43, "asymmetry": 0.0}, "P2": {"Vzz_1e21_V_per_m2": 0.4, "asymmetry": 0.77}}}, "ground_state": {"method": "r²SCAN", "program": "dft", "energy_above_hull_meV_per_atom": 0, "magnetic_order": "none"}, "notes_on_the_results": {"notes": ["In 10²¹ V/m², Vzz comes out as −5.92 (asymmetry 0.00) at Pt1, +45.2 (asymmetry 0.54) at Pt2, +2.51 (asymmetry 0.63) at Pt3 and −2.13 (asymmetry 0.92) at Pt4. That isn't given as a value, since it's what is left of large parts that cancel, on which our codes have disagreed.", "At Y, P1 and P2, a coarser mesh of k-points may change the gradient by up to a quarter, or by 0.04 × 10²¹ V/m² where it is small.", "At Sc the asymmetry comes out as 0.00, with Vzz along c, and 45Sc's coupling and highest NQR line as 0.209 and 0.045 MHz. Only Vzz is given as a value, and it shows only that the gradient is near zero, since in a metal so small a one may be mostly the k-mesh's noise.", "Where the asymmetry is near 1, Vzz's sign and axis say little."]}, "run_times": {"this_property": ["r²SCAN single point with electric field gradients (13 atoms, 1,024 k-points): 32 s on 16 vCPUs (Intel Xeon).", "r²SCAN single point with electric field gradients (13 atoms, 400 k-points): 39 s on 4 vCPUs (AMD EPYC).", "Together these used 11 vCPU-minutes."]}}